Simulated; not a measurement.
{"formula": "LiCeIn2Cl6", "space_group": "C2/m", "property": "relaxed structure and formation energy", "method": {"name": "r²SCAN+U (U = 1 eV on Ce)", "program": "dft", "known_error": "On oxides and halides of Ce and uranium in our tests, it missed measured formation enthalpies by 0.04 eV per atom on average."}, "notes": ["A learned potential took the relaxation's first steps, and DFT finished it. No distortion of lower symmetry was looked for, except any that an order of spins or orbitals brings, so the crystal may be unstable against one.", "The hull is built from a list of measured and predicted phases of these elements, in the same method. Most of those were relaxed by a learned potential and then loosely by DFT, which in a few left the potential's cell as it was.", "The energies of the metals with a U, and of O₂, F₂ and Cl₂, each have a shift that is fitted to measured formation enthalpies.", "A label such as Cl1 counts that element's sites, in the structure's order.", "The formation energy is relative to bcc Li, Ce's fitted energy, tetragonal In and Cl₂'s fitted energy.", "Our list of phases has no other structure of this formula, so none was compared.", "The electrons with a U may settle in several states, and this is the lowest that a search found in this cell. The moment on Ce is the spin alone, without the orbital moment, which opposes the spin and is usually larger.", "In our tests on UO₂, CeO₂ and CeF₃, the gap in r²SCAN+U was about 1 to 3 eV too narrow (against the measured gaps in Chen and Kaltsoyannis, J. Phys. Chem. C 126, 11426, 2022; Lukens et al., Chemical Science, 2023; and Itoh et al., Journal of Luminescence, 2009).", "r²SCAN+U can choose the wrong magnetic order, or give one to a crystal that really has none."], "caution": "Some of these results are doubtful; see the notes after them.", "structure": {"cell": {"a": 12.562, "b": 7.315, "c": 7.562, "beta": 125.35}, "sites": [["Li", "2a", 0, 0, 0], ["Ce", "2d", 0, 0.5, 0.5], ["In", "4i", 0.2615, 0, 0.7887], ["Cl", "4i", 0.2393, 0, 0.3264], ["Cl", "8j", 0.0531, 0.2451, 0.8119]], "relaxed_in": "r²SCAN+U (U = 1 eV on Ce)", "before_relaxation": {"source": "a calculated one from the Alexandria database", "space_group": "C2/m", "cell": {"a": 12.703, "b": 7.425, "c": 7.543, "beta": 125.04}, "sites": [["Li", "2a", 0, 0, 0], ["Ce", "2d", 0, 0.5, 0.5], ["In", "4i", 0.2573, 0, 0.7842], ["Cl", "4i", 0.2429, 0, 0.3331], ["Cl", "8j", 0.0522, 0.2451, 0.8089]]}}, "values": {"formation_energy_eV_per_atom": -1.844, "energy_above_hull_meV_per_atom": 44, "band_gap_eV": 2.12, "gap_is_direct": false, "least_direct_gap_eV": 2.13, "density_g_per_cm3": 3.45, "volume_Å3_per_atom": 28.34, "magnetic_order": "ferromagnetic", "kind_of_order_is_decided_in_this_method": false, "net_moment_μB_per_formula_unit": 1.0, "dimensions_of_bonding": 3, "is_polar": false, "nearest_neighbours_Å": {"Li–Cl": 2.56, "Ce–Cl": 2.73, "In–Cl": 3.14}, "neighbours": {"Li": "6 Cl (2 at 2.56 and 4 at 2.60 Å) [LiCl₆ octahedron]", "Ce": "6 Cl (2 at 2.73 and 4 at 2.77 Å) [CeCl₆ octahedron, angles 85 to 95°]", "In": "7 Cl (5 at 3.14 to 3.34 and 2 at 3.76 Å) [2 more Cl at 4.02 Å]", "Cl1": "1 Li at 2.56 Å, 1 Ce at 2.73 Å and 3 In (1 at 3.34 and 2 at 3.76 Å)", "Cl2": "1 Li at 2.60 Å, 1 Ce at 2.77 Å and 2 In at 3.14 and 3.26 Å"}, "lowest_mixture_of_other_formulas": [{"formula": "CeIn2Cl5", "space_group": "Pnma", "share_of_atoms": 0.8, "formation_energy_eV_per_atom": -1.845, "structure_is_by_analogy": true}, {"formula": "LiCl", "space_group": "Fm-3m", "share_of_atoms": 0.2, "formation_energy_eV_per_atom": -2.059, "structure_is_from": "the Materials Project"}], "energy_above_that_mixture_meV_per_atom": 44}, "notes_on_the_results": {"notes": ["Through its 6 Cl, Li shares edges with 6 In, and corners with 6 Ce and 2 In. Through its 6 Cl, Ce shares edges with 6 In, and corners with 6 Li and 2 In. Through its 7 Cl, In shares edges with 3 Li, 3 Ce and 4 In, and corners with 1 Li, 1 Ce and 2 In.", "The magnetic order is undecided, since the lowest states are too close to rank with confidence. The spins lie 7.3 Å or more apart and hardly couple, so they would be paramagnetic at all but the lowest temperatures.", "Occupations of the f shells' natural orbitals, out of 1 for each spin, with U = 1 eV on Ce: Ce, majority 1.00, 0.04, 0.03 × 2, 0.01 × 3 and minority 0.03, 0.02 × 2, 0.01 × 3, 0.00.", "The band gap is indirect, from Γ to the zone-boundary point k = (0, 0, 0.5). Both edges of the gap belong to the majority spin. The least direct gap within one spin lies at the zone-boundary point k = (0, 0, 0.5). Here k is in the reciprocal axes of the conventional cell."]}, "run_times": {"relaxation_and_ground_state": ["The learned potential PET-MAD, first guess at the structure, which DFT may not use (10 atoms): 8 s on 4 vCPUs (Intel Xeon).", "r²SCAN+U single point, 12 runs: from 12 s (10 atoms, 24 k-points, light settings) to 1.7 min (10 atoms, 36 k-points, spin-polarised) on 4 vCPUs (Intel Xeon), summing to 6.6 min.", "r²SCAN+U single point (20 atoms, 16 k-points, spin-polarised, light settings): 12 s on 16 vCPUs (Intel Xeon).", "r²SCAN+U search for the lowest filling of the orbitals, 2 runs (10 atoms, 2×2×2 k-mesh, spin-polarised, light settings): 33 s to 3.1 min each on 4 vCPUs (Intel Xeon).", "r²SCAN+U relaxation, 4 runs (spin-polarised): from 62 s (10 atoms, 36 k-points, 9 steps) to 2.9 min (20 atoms, 72 k-points, 2 steps) on 16 vCPUs (Intel Xeon), summing to 6.2 min.", "r²SCAN+U single point with band energies, 2 runs (10 atoms, 144 k-points, spin-polarised): 37 s (bands at 79 k-points) and 45 s (bands at 49 k-points) on 16 vCPUs (Intel Xeon).", "Together these used 2.8 vCPU-hours."]}}